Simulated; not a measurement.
{"formula": "Sc2GeSe", "space_group": "R-3m", "property": "thermal expansion", "method": {"name": "the quasi-harmonic approximation to first order (Grüneisen's relation), by finite displacements in r²SCAN", "program": "The DFT code for the forces and stresses, with our own scripts for the phonons and their sums", "known_error": "In our test of r²SCAN on 24 metals, mostly elements, the mean coefficient near 300 K was typically 10% from the measured one, and nine in ten were within 27%, while along an axis r²SCAN and PBEsol differed by up to 7 × 10⁻⁶/K in seven metals, and by 17 in a layered one."}, "notes": ["The phonons are frozen waves at 2 special wavevectors, in supercells of up to 16 atoms, with the crystal pulled and pushed by up to 0.8%.", "The modes and the stiffness are kept as at 0 K, so above 300 K a real crystal's coefficient usually rises further than these do.", "The full quasi-harmonic approximation, which lets the crystal soften as it swells, is no surer than the first order. Here the full approximation takes each frequency as a straight line in the strain. In our test on seven cubic crystals, a fifth to a third of its rise over the first-order value came from that simplification.", "In our test, a finer set of wavevectors typically moved the Grüneisen parameter of a group of modes by under 0.1, but by up to 0.4, and its mean frequency by up to 6%.", "The listed modes are at the volume of 0 K, and their Grüneisen parameters are for pressure from all sides. A single mode's is less sure than a group's, above all at a low frequency.", "In a metal the axes are much less sure than their mean.", "Left out are defects, melting and other changes of phase, and any anharmonicity beyond the modes' shift with strain.", "A mean coefficient is over the directions, and at one temperature unless a range is named. The bulk moduli are Reuss's bound. Those at 0 and 300 K are the static lattice's at those temperatures' volumes, so they have only the softening that comes from swelling. The modes are grouped by frequency, and their Grüneisen parameters are weighted by heat capacity. Those, the thermal pressures and any compliances are at the volume of 0 K with zero-point motion, and the mean coefficient is the thermal pressure over three times the modulus there.", "Wavevectors q are in the reciprocal axes of the conventional cell."], "structure": {"cell": {"a": 3.874, "c": 19.297}, "sites": [["Sc", "6c", 0, 0, 0.2547], ["Ge", "3a", 0, 0, 0], ["Se", "3b", 0, 0, 0.5]], "relaxed_in": "r²SCAN", "starting_structure": "a calculated one from the Alexandria database"}, "values": {"mean_linear_expansion_at_300_K_1e-6_per_K": 11.8, "expansion_by_axis_at_300_K_1e-6_per_K": {"a": 11.2, "b": 11.2, "c": 13.0}, "thermal_pressure_by_axis_at_300_K_MPa_per_K": {"a": 2.7, "b": 2.7, "c": 2.9}, "compliances_at_0_K_per_TPa": {"S11 + S12": 6.87, "S13": -2.51, "S33": 9.1}, "mean_linear_expansion_by_temperature_1e-6_per_K": {"100 K": 7.2, "200 K": 10.8, "300 K": 11.8, "400 K": 12.1, "500 K": 12.3, "700 K": 12.4, "1000 K": 12.5, "1300 K": 12.4}, "mean_linear_expansion_from_300_to_1000_K_1e-6_per_K": 12.3, "fully_quasi_harmonic_expansion_at_300_K_1e-6_per_K": 12.5, "electrons_part_of_expansion_1e-6_per_K": -0.1, "mean_gruneisen_parameter_at_300_K": 1.49, "mean_frequency_by_third_of_the_modes_cm-1": {"lowest": 114, "middle": 180, "highest": 237}, "gruneisen_parameter_by_third_of_the_modes": {"lowest": 1.0, "middle": 2.0, "highest": 1.6}, "part_of_mean_expansion_by_third_of_the_modes_1e-6_per_K": {"lowest": 2.6, "middle": 5.2, "highest": 4.0}, "thermal_pressure_at_300_K_MPa_per_K": 2.8, "zero_point_swelling_percent_of_volume": 0.51, "volume_at_300_K_Å3_per_atom": 21.16, "density_at_300_K_g_per_cm3": 4.74, "static_bulk_modulus_GPa": 80, "bulk_modulus_at_0_K_GPa": 78, "bulk_modulus_at_300_K_GPa": 76, "heat_capacity_at_constant_pressure_at_300_K_J_per_K_mol_atoms": 23.9, "specific_heat_at_300_K_J_per_g_K": 0.396, "electrons_part_of_heat_capacity_J_per_K_mol_atoms": 0.1, "calculated_wavevectors": [{"at": "q = (0, 1/4, 5/4)", "percent_of_zone": 50.0, "modes_as_cm-1_and_gruneisen_parameter": [[92, 0.8], [94, 0.8], [103, 0.4], [117, 2.3], [153, 1.8], [166, 1.8], [193, 2.34], [202, 1.92], [221, 1.7], [222, 1.8], [238, 1.64], [263, 1.1]]}, {"at": "q = (1/4, 1/4, 3/4)", "percent_of_zone": 50.0, "modes_as_cm-1_and_gruneisen_parameter": [[109, 0.5], [121, 0.4], [132, 0.4], [143, 2.1], [154, 1.8], [164, 1.6], [197, 2.34], [208, 2.18], [229, 1.63], [231, 1.9], [240, 1.6], [252, 1.43]]}]}, "ground_state": {"method": "r²SCAN", "program": "dft", "energy_above_hull_meV_per_atom": 2, "magnetic_order": "none"}, "notes_on_the_results": {"notes": ["The wavevectors were chosen by the learned potentials PET-OMAD and PET-MAD, which give 10.5 and 13.6 × 10⁻⁶/K for the mean coefficient at 300 K, on structures that the potentials relaxed and DFT didn't. In our tests such a set typically missed a denser one's mean coefficient by 1%, and one time in ten by 4%, and an axis by three times as much.", "No mode at these wavevectors has a negative Grüneisen parameter.", "In DFT the crystal has no imaginary mode at the wavevectors that were calculated for these numbers, near the volume that zero-point motion gives it. The electrons are smeared by 0.25 eV, which can hide an instability that comes from states near the Fermi level. The crystal is stable throughout the zone in the learned potentials PET-OMAD, PET-MAD and PET-OMat, on structures that the potentials relaxed and DFT didn't.", "A separate calculation of its harmonic spectrum, by frozen waves, found no imaginary mode at its own wavevectors."]}, "run_times": {"this_property": ["The learned potential PET-OMAD, relaxation, and quasi-harmonic phonons in supercells (4-atom unit cell): 44 s on 4 vCPUs (AMD EPYC).", "The learned potential PET-MAD, relaxation, and quasi-harmonic phonons in supercells (4-atom unit cell): 55 s on 4 vCPUs (AMD EPYC).", "The learned potential PET-OMat, relaxation, and quasi-harmonic phonons in supercells (4-atom unit cell): 45 s on 4 vCPUs (AMD EPYC).", "r²SCAN single point, 12 runs (4 atoms, 1,728 k-points): 22 to 36 s each on 4 vCPUs (Intel Xeon), summing to 5.5 min.", "r²SCAN single point, 40 runs (16 atoms): from 21 s to 71 s (both of those: 96 k-points) on 16 vCPUs (Intel Xeon), summing to 25 min.", "Together these used 7.3 vCPU-hours."]}}